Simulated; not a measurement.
{"material": "amorphous SiO₂/largely crystalline HfO₂ with an oxide layer of 50% Ac and 50% Tl, at 3.6×10¹⁴ cations/cm²", "family": "thinner and thicker dipole layers between amorphous silica and largely crystalline hafnia", "design": {"dopant": "Ac", "codopant": "Tl", "share": 50, "cations": 4}, "added_cations_1e14_per_cm2": {"Ac": 1.81, "Tl": 1.81}, "method": "Learned potentials made this structure. NEP89 quenched the two films, and PET-MAD relaxed them, and then, with every mass set to 25 u, melted the middle of the stack at 5000 K, held it at 3200 K for 4.5 ps, cooled it to 1400 K in 9 ps and then to 100 K, and relaxed it. r²SCAN at 500 eV (PAW, Γ point, dipole correction) then relaxed it for up to 12 steps, towards 0.12 eV/Å. Atoms tagged 0 stayed where the potentials put them, and those tagged 2 moved as one body. The undoped stacks' and crystalline oxides' values were calculated beforehand in the DFT code, with the same PAW files. A threshold shift is the vacuum step of a blank, which is the same stack with a layer of HfO₂, less this stack's. The blank's layer has as many cations as this one. What HSE06 adds to the blank is taken from a blank with eight. No cell was tested for whether bonds still join the silica to the hafnia.", "check_against_measurements": "At this dose the method failed its check. With La, Al and Y, mean shifts from the blank were 0.165 V off, where predicting no shift gives 0.166, though the three came out in the measured order. From the stack with no layer, which wasn't the check's zero, they were 0.05 V off. The measured values were interpolated or scaled from other doses, and the other elements and quantities are unchecked at this one. No measured shift was compared for Ac. No measured shift was compared for Tl.", "limits": "There is no silicon channel, gate metal or fixed charge, and the layer was put at the interface by hand. The potentials have no explicit long-range electrostatics. PET-MAD's energies favour large dipoles more than r²SCAN's do, so it probably exaggerates differences between layers. The slab's free faces can set its gap. The melt's height is fixed by an assumed volume for each oxide, which the added thickness mostly repeats.", "note": "This is one small glass. Its step scatters from glass to glass by 0.6 to 1.2 V, depending on the layer, so only the mean of many is a prediction. A state's shares are as the DFT code divides it among the atoms, and another division would give other shares.", "zero_of_the_shifts": "The blank only adds HfO₂ to HfO₂, which should shift nothing, yet its vacuum step lies 0.21 ± 0.05 V from that of the stack with no layer, for an unknown cause. So the zero of these shifts is unsure by about that much, and those from the blank were mostly more negative than the measured ones.", "threshold_shift_of_all_cells_V": {"mean": -0.551, "standard_error": 0.073, "cells": 127, "mean_from_the_stack_with_no_layer": -0.332}, "r2SCAN": {"vacuum_step_hafnia_less_silica_eV": -2.24, "slab_gap_eV": 3.164, "highest_filled_state_shares": {"O": 0.7, "Si": 0.03, "Hf": 0.01, "Ac": 0.0, "Tl": 0.25}, "lowest_empty_state_shares": {"O": 0.39, "Si": 0.0, "Hf": 0.61, "Ac": 0.0, "Tl": 0.0}, "threshold_shift_V": 0.642, "largest_force_left_eV_per_angstrom": 0.093, "dopants": {"Ac": {"effective_coordination_number": 4.31, "oxygen_bond_angstrom": 2.435, "share_of_its_oxygens_on_Si": 0.33, "share_of_its_oxygens_on_Hf": 0.67}, "Tl": {"effective_coordination_number": 5.22, "oxygen_bond_angstrom": 2.756, "share_of_its_oxygens_on_Si": 0.9, "share_of_its_oxygens_on_Hf": 0.5}}, "Si_O_Si_bridges": 43, "oxygens_on_one_Si": 10, "O_O_bonds": 0}, "structure_from_the_learned_potentials": {"cell_angstrom": [10.5, 10.5, 28.0], "elements": "O O Si O O Si O Si Si O O O Si O O O O O O O O O O Si O O O O O Si Si O Si Si O O O O Si O O O O Si Si O Si Si Si O O Si Si O Si O O O Si O O O Si O Si O O Si O O O Si O O Hf O O O Hf O Hf O O O O O O Hf O O Hf O O O O O Hf O Hf O Hf O Hf O Hf Hf O Hf Hf Hf O Hf O O Hf O O Hf O Hf O Hf O O O O O O O O Hf Hf O Hf O O O O Hf O Hf O O O Ac O Tl O Tl O O Ac", "tags": "10111001000001111011110001100110010111100010001010000010110100100001101012122121121112211211112112221122221222212121212211221221111211122221121211111111", "positions_angstrom": [[6.756, 6.868, 11.567], [4.267, 9.809, 9.094], [3.201, 1.728, 11.753], [0.841, 3.885, 14.825], [2.021, 2.328, 12.622], [1.011, 0.326, 7.047], [6.202, 9.382, 7.174], [7.608, 10.491, 12.589], [4.406, 6.244, 7.515], [1.91, 1.123, 5.945], [3.037, 5.492, 7.906], [6.726, 3.792, 5.486], [10.164, 8.204, 6.934], [1.19, 6.51, 10.231], [6.448, 0.034, 13.67], [3.61, 0.308, 12.527], [10.161, 1.363, 11.556], [7.624, 4.59, 7.904], [2.278, 9.337, 10.731], [7.583, 1.396, 11.75], [4.354, 2.883, 11.824], [2.924, 1.306, 10.224], [8.337, 10.475, 8.164], [10.288, 6.881, 9.475], [7.386, 8.302, 9.213], [1.778, 4.031, 9.64], [7.564, 9.275, 11.533], [5.408, 3.419, 7.768], [9.9, 5.67, 8.47], [2.498, 9.543, 12.323], [6.194, 6.382, 13.029], [10.489, 1.35, 7.752], [3.357, 1.663, 6.472], [2.121, 5.245, 10.686], [8.288, 2.269, 6.832], [8.878, 3.716, 11.743], [1.892, 5.079, 12.276], [3.769, 2.755, 14.899], [7.702, 7.91, 10.742], [9.252, 4.658, 5.982], [2.946, 2.609, 7.753], [0.332, 9.541, 6.321], [5.52, 7.494, 14.021], [2.288, 4.052, 8.081], [7.985, 3.82, 6.514], [8.599, 2.178, 9.468], [8.838, 2.266, 11.105], [4.647, 9.438, 7.553], [2.816, 10.322, 9.58], [0.233, 6.815, 6.299], [1.908, 10.267, 8.271], [6.268, 4.406, 8.757], [8.918, 1.454, 8.07], [4.84, 5.424, 6.15], [0.27, 2.535, 15.498], [10.433, 8.205, 8.548], [2.982, 8.264, 13.073], [6.15, 3.988, 10.306], [7.622, 9.087, 7.827], [9.181, 7.183, 10.644], [4.16, 0.255, 6.7], [5.475, 5.844, 8.724], [10.387, 0.61, 12.985], [4.175, 7.852, 7.306], [10.364, 5.351, 6.937], [8.543, 8.26, 6.774], [1.026, 4.237, 7.08], [4.892, 4.328, 11.283], [7.305, 5.824, 14.085], [4.233, 2.712, 5.556], [9.04, 10.288, 13.312], [5.255, 3.833, 6.171], [5.643, 5.666, 16.631], [6.648, 0.504, 22.454], [6.066, 2.221, 18.278], [6.651, 4.004, 22.464], [1.396, 0.502, 22.454], [7.969, 6.684, 17.446], [2.692, 9.245, 22.085], [0.62, 6.112, 16.628], [6.636, 5.585, 18.403], [9.418, 2.252, 20.695], [5.447, 0.211, 18.817], [0.025, 1.512, 14.311], [5.266, 5.083, 12.665], [9.089, 7.504, 22.506], [6.696, 5.751, 20.502], [2.489, 3.905, 13.803], [6.027, 2.71, 16.382], [6.692, 9.254, 20.497], [1.554, 5.802, 18.339], [0.165, 0.816, 18.844], [5.558, 7.554, 18.892], [7.763, 3.794, 18.43], [6.697, 2.26, 20.5], [1.288, 1.948, 16.628], [9.292, 2.547, 18.222], [1.444, 5.748, 20.502], [2.694, 2.248, 22.088], [6.648, 7.505, 22.455], [9.704, 7.556, 16.76], [0.233, 3.877, 18.852], [7.944, 9.251, 22.08], [4.164, 9.247, 20.695], [0.03, 0.502, 20.98], [7.945, 2.25, 22.084], [9.176, 9.21, 17.902], [7.945, 5.751, 22.087], [2.693, 5.746, 22.09], [0.03, 7.501, 20.981], [3.838, 7.498, 22.512], [4.296, 3.973, 16.484], [3.842, 3.996, 22.514], [0.814, 8.844, 16.455], [5.278, 7.498, 20.984], [6.324, 9.006, 16.806], [4.167, 5.748, 20.701], [0.864, 9.425, 18.332], [1.396, 7.498, 22.457], [0.033, 4.001, 20.985], [4.021, 2.077, 17.631], [7.315, 9.582, 18.415], [9.089, 0.498, 22.506], [9.416, 9.252, 20.689], [3.347, 5.228, 15.158], [3.837, 0.493, 22.508], [1.447, 2.258, 20.501], [3.823, 9.144, 16.154], [2.698, 4.2, 17.844], [2.794, 7.451, 18.108], [4.164, 8.969, 18.057], [5.284, 4.0, 20.988], [7.815, 1.043, 18.213], [2.179, 2.086, 18.351], [2.656, 10.434, 18.379], [4.169, 2.251, 20.701], [1.443, 9.249, 20.498], [9.092, 3.999, 22.508], [5.278, 0.498, 20.982], [0.224, 7.46, 18.883], [6.798, 7.232, 15.607], [1.4, 4.001, 22.463], [8.611, 7.857, 15.193], [9.417, 5.751, 20.698], [4.762, 0.574, 15.03], [1.11, 10.062, 12.967], [9.778, 5.672, 12.949], [5.273, 4.055, 18.85], [7.505, 3.208, 14.012], [9.389, 2.806, 16.293], [3.762, 5.256, 10.588], [2.485, 7.442, 15.148]]}, "structure_after_r2SCAN": {"cell_angstrom": [10.5, 10.5, 28.0], "elements": "O O Si O O Si O Si Si O O O Si O O O O O O O O O O Si O O O O O Si Si O Si Si O O O O Si O O O O Si Si O Si Si Si O O Si Si O Si O O O Si O O O Si O Si O O Si O O O Si O O Hf O O O Hf O Hf O O O O O O Hf O O Hf O O O O O Hf O Hf O Hf O Hf O Hf Hf O Hf Hf Hf O Hf O O Hf O O Hf O Hf O Hf O O O O O O O O Hf Hf O Hf O O O O Hf O Hf O O O Ac O Tl O Tl O O Ac", "tags": "10111001000001111011110001100110010111100010001010000010110100100001101012122121121112211211112112221122221222212121212211221221111211122221121211111111", "positions_angstrom": [[6.777, 6.762, 11.552], [4.267, 9.809, 9.094], [3.208, 1.693, 11.75], [0.735, 3.773, 14.82], [2.034, 2.282, 12.637], [1.011, 0.326, 7.047], [6.202, 9.382, 7.174], [7.623, 10.411, 12.587], [4.406, 6.244, 7.515], [1.91, 1.123, 5.945], [3.037, 5.492, 7.906], [6.726, 3.792, 5.486], [10.164, 8.204, 6.934], [1.183, 6.494, 10.242], [6.536, 0.009, 13.737], [3.64, 0.269, 12.498], [10.188, 1.318, 11.553], [7.624, 4.59, 7.904], [2.284, 9.297, 10.711], [7.618, 1.31, 11.74], [4.378, 2.822, 11.782], [2.889, 1.286, 10.228], [8.337, 10.475, 8.164], [10.288, 6.881, 9.475], [7.386, 8.302, 9.213], [1.774, 4.022, 9.64], [7.429, 9.193, 11.554], [5.408, 3.419, 7.768], [9.9, 5.67, 8.47], [2.547, 9.492, 12.296], [6.202, 6.302, 13.017], [10.489, 1.35, 7.752], [3.357, 1.663, 6.472], [2.114, 5.225, 10.699], [8.288, 2.269, 6.832], [8.868, 3.645, 11.771], [1.882, 5.035, 12.289], [3.707, 2.704, 14.914], [7.677, 7.86, 10.733], [9.252, 4.658, 5.982], [2.946, 2.609, 7.753], [0.332, 9.541, 6.321], [5.524, 7.408, 14.01], [2.288, 4.052, 8.081], [7.985, 3.82, 6.514], [8.599, 2.178, 9.468], [8.854, 2.206, 11.103], [4.647, 9.438, 7.553], [2.812, 10.307, 9.578], [0.233, 6.815, 6.299], [1.908, 10.267, 8.271], [6.268, 4.406, 8.757], [8.918, 1.454, 8.07], [4.84, 5.424, 6.15], [0.183, 2.419, 15.497], [10.433, 8.205, 8.548], [3.043, 8.216, 13.046], [6.157, 3.981, 10.303], [7.622, 9.087, 7.827], [9.174, 7.172, 10.637], [4.16, 0.255, 6.7], [5.475, 5.844, 8.724], [10.412, 0.515, 12.956], [4.175, 7.852, 7.306], [10.364, 5.351, 6.937], [8.543, 8.26, 6.774], [1.026, 4.237, 7.08], [4.884, 4.284, 11.276], [7.297, 5.728, 14.084], [4.233, 2.712, 5.556], [9.094, 10.124, 13.2], [5.255, 3.833, 6.171], [5.591, 5.545, 16.657], [6.617, 0.379, 22.482], [5.999, 2.104, 18.281], [6.62, 3.878, 22.492], [1.366, 0.377, 22.483], [7.937, 6.504, 17.447], [2.661, 9.119, 22.114], [0.57, 6.003, 16.641], [6.582, 5.461, 18.419], [9.387, 2.126, 20.723], [5.389, 0.089, 18.851], [-0.006, 1.368, 14.323], [5.263, 5.009, 12.673], [9.058, 7.378, 22.535], [6.665, 5.625, 20.531], [2.411, 3.854, 13.844], [5.968, 2.614, 16.402], [6.662, 9.128, 20.525], [1.503, 5.703, 18.338], [0.097, 0.699, 18.873], [5.54, 7.449, 18.923], [7.711, 3.666, 18.454], [6.666, 2.135, 20.529], [1.187, 1.871, 16.662], [9.227, 2.414, 18.211], [1.414, 5.623, 20.531], [2.664, 2.122, 22.117], [6.618, 7.38, 22.484], [9.638, 7.435, 16.788], [0.18, 3.739, 18.88], [7.913, 9.125, 22.109], [4.134, 9.121, 20.723], [-0.0, 0.376, 21.009], [7.914, 2.124, 22.113], [9.095, 9.056, 17.97], [7.914, 5.625, 22.116], [2.662, 5.62, 22.118], [-0.001, 7.375, 21.01], [3.807, 7.372, 22.541], [4.22, 3.888, 16.5], [3.812, 3.871, 22.543], [0.736, 8.751, 16.499], [5.248, 7.373, 21.013], [6.261, 8.872, 16.822], [4.136, 5.623, 20.73], [0.795, 9.307, 18.362], [1.365, 7.372, 22.486], [0.002, 3.876, 21.013], [3.954, 1.97, 17.652], [7.235, 9.451, 18.426], [9.058, 0.373, 22.534], [9.385, 9.127, 20.718], [3.24, 5.166, 15.22], [3.806, 0.367, 22.536], [1.416, 2.132, 20.53], [3.758, 9.096, 16.189], [2.639, 4.093, 17.882], [2.744, 7.352, 18.14], [4.093, 8.875, 18.07], [5.253, 3.875, 21.017], [7.751, 0.919, 18.216], [2.109, 1.981, 18.37], [2.579, 10.328, 18.412], [4.138, 2.125, 20.73], [1.412, 9.123, 20.527], [9.062, 3.874, 22.537], [5.248, 0.373, 21.011], [0.172, 7.328, 18.914], [6.746, 7.111, 15.616], [1.369, 3.875, 22.491], [8.544, 7.788, 15.24], [9.386, 5.625, 20.727], [4.769, 0.515, 15.036], [1.162, 10.0, 12.964], [9.725, 5.599, 12.92], [5.225, 3.937, 18.89], [7.434, 3.106, 13.989], [9.285, 2.662, 16.275], [3.756, 5.226, 10.603], [2.399, 7.425, 15.121]]}, "run_times": ["melt and quench of 2 cells with the learned potential PET-MAD, 64 runs (152 atoms): 2,760 to 8,044 s each on 4 vCPUs (AMD EPYC).", "r²SCAN relaxation, 127 runs (152 atoms): 263 to 1,882 s each on 16 vCPUs (AMD EPYC, Intel Xeon).", "HSE06 single point, 4 runs (152 atoms): 665 to 1,235 s each on 16 vCPUs (AMD EPYC, Intel Xeon)."]}